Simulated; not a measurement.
{"formula": "In3SbTe2", "space_group": "Immm", "property": "surface energy and work function", "of": {"face": "(0 1 0)", "termination": "In3SbTe2, with In3SbTe2 at 3.05 Å beneath it as cut"}, "method": {"name": "r²SCAN+rVV10 on a slab", "program": "dft", "known_error": "In our r²SCAN tests, work functions were 0.2 eV too low on average and up to 0.7 (37 faces of 16 crystals), and five elements' mean surface energies within 21% of measurement; compounds' are untested."}, "notes": ["The surface stress is rough: in our test on one face of a metal, it went from 0.8 to 1.9 N/m with the mesh and the thickness.", "The cut breaks 7.0 In–Te (3.05 Å) and 3.5 In–Sb (3.05 Å) bonds per nm², for the two new faces together.", "The slab is bare and stoichiometric. A learned potential (PET-OMat) chose its cut and starting positions, from which r²SCAN+rVV10 relaxed it. A reconstruction may have been missed, and no other thickness was tried.", "The values leave out spin–orbit coupling."], "caution": "The crystal's structure or ground state is in some doubt; see the notes after the results.", "structure": {"cell": {"a": 4.344, "b": 6.1, "c": 13.062}, "sites": [["In", "2a", 0, 0, 0], ["In", "4i", 0, 0, 0.3413], ["Sb", "2d", 0.5, 0, 0.5], ["Te", "4j", 0.5, 0, 0.1718]], "relaxed_in": "r²SCAN+rVV10", "starting_structure": "a calculated one from the Materials Project", "slab": {"atoms": 30, "thickness_A": 15.2, "surface_cell": {"a": 4.34, "b": 13.06, "gamma": 90.0}}}, "values": {"surface_energy_J_per_m2": 0.43, "work_function_eV": 4.35, "tensile_surface_stress_averaged_over_directions_N_per_m": 1.0, "outer_atoms_move_out_from_slab_middle_A": {"In": {"least": -0.19, "greatest": -0.09}, "Te": 0.13, "Sb": 0.05}}, "ground_state": {"method": "r²SCAN+rVV10", "program": "dft", "energy_above_hull_meV_per_atom": 43, "magnetic_order": "none"}, "notes_on_the_results": {"notes": ["The remaining notes are on the crystal's structure and ground state.", "Learned potentials relaxed some other structures of this formula and put them higher, and DFT didn't calculate them, so one may still be lower."]}, "run_times": {"this_property": ["The learned potential PET-OMat, first guess at the structure, which DFT may not use (6 atoms): 10 s on 4 vCPUs (AMD EPYC).", "The learned potential PET-OMat, screening and relaxations of candidate slabs, 3 runs (at most 112 atoms): from 31 s (1 face) to 4.1 min (14 faces) on 16 vCPUs (AMD EPYC), summing to 5.3 min.", "r²SCAN+rVV10 relaxation in a fixed cell, 5 runs (cell with vacuum): from 20 s (12 atoms, 54 k-points, 6 steps) to 85 s (36 atoms, 25 k-points, 6 steps) on 16 vCPUs (AMD EPYC), summing to 3.7 min.", "r²SCAN+rVV10 single point, 9 runs: from 15 s (12 atoms, 117 k-points, cell with vacuum) to 1.7 min (36 atoms, 56 k-points, cell with vacuum) on 16 vCPUs (AMD EPYC), summing to 6.2 min.", "r²SCAN+rVV10 single point (6 atoms, 1,430 k-points): 1.7 min on 4 vCPUs (Intel Xeon 6975P-C).", "Together these used 4.2 vCPU-hours.", "These runs were for 5 cuts of its faces together."]}}